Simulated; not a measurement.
{"formula": "NiRhIr", "space_group": "Imm2", "property": "band gap", "method": {"name": "HSE06, without phonons or spin–orbit coupling", "program": "dft", "known_error": "In our tests HSE06 closed several narrow gaps, of up to 0.3 eV, and an optical one of 0.75 eV. A zero can also be false where the real crystal has a lower symmetry."}, "structure": {"cell": {"a": 2.685, "b": 3.67, "c": 7.835}, "sites": [["Ni", "2a", 0, 0, 0], ["Rh", "2a", 0, 0, 0.3319], ["Ir", "2a", 0, 0, 0.6612]], "relaxed_in": "r²SCAN", "starting_structure": "a calculated one from the Alexandria database"}, "values": {"band_gap_eV": 0.0, "band_gap_with_spin_orbit_eV": null}, "ground_state": {"method": "r²SCAN", "program": "dft", "energy_above_hull_meV_per_atom": 36, "band_gap_eV": 0.0, "band_gap_with_spin_orbit_eV": 0.0, "magnetic_order": "none", "kind_of_order_is_decided_in_this_method": false}, "notes_on_the_results": {"notes": ["HSE06 with spin–orbit coupling wasn't run, since so plain a metal would have no gap with it either."]}, "run_times": {"this_property": ["HSE06 single point with band energies (3 atoms, 384 k-points, bands at 8 k-points): 15 s on 16 vCPUs (AMD EPYC)."]}}